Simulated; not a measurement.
{"formula": "BaSmAgS3", "space_group": "Cmcm", "property": "effective masses", "method": {"name": "r²SCAN+rVV10 without spin–orbit coupling or phonons, as the bare bands' conductivity masses, averaged over each edge's carriers at 300 K", "program": "Our DFT code and BoltzTraP2 26.3.1", "known_error": "We have no test with 4f electrons in the core, and in our tests against HSE06 with spin–orbit coupling, r²SCAN's mean masses were 8% off for the electrons of 12 semiconductors and 13% off for the holes of nine, which were mostly too light."}, "notes": ["A carrier's mass is the harmonic mean over directions.", "The distance to the next band is the least at one k-point, among the states within 0.1 eV of the edge.", "Real 4f levels, which are left out, can lie within the gap, and then take the place of a band edge.", "Coordinates of k are in the reciprocal axes of the conventional cell.", "The remaining notes are on the crystal's structure and ground state.", "Sm is calculated as trivalent, with its 4f electrons held in the core, so their moment and levels are left out. Its PAW file is pslibrary's, regenerated with an added f projector that was set by agreement with VASP.", "Sm's empty 4f level may really lie below the conduction band, and narrow the gap.", "r²SCAN+rVV10 puts Cu's and Ag's filled d levels too high, so such a compound's gap is typically 0.6 to 1.1 eV too narrow, and can close."], "caution": "The crystal's structure or ground state is in some doubt; see the notes after the results.", "structure": {"cell": {"a": 4.152, "b": 13.672, "c": 10.42}, "sites": [["Ag", "4c", 0, 0.4698, 0.25], ["Ba", "4c", 0, 0.7469, 0.25], ["Sm", "4a", 0, 0, 0], ["S", "4c", 0, 0.0781, 0.25], ["S", "8f", 0, 0.3635, 0.054]], "relaxed_in": "r²SCAN+rVV10", "starting_structure": "a calculated one from the Open Quantum Materials Database"}, "values": {"electron_mass_mₑ": 0.7, "electron_masses_by_direction_mₑ": {"along a": 0.43, "along b": 0.96, "along c": 1.1}, "electron_density_of_states_mass_mₑ": 0.75, "effective_density_of_conduction_states_at_300_K_per_cm3": 1.6e+19, "conduction_bottom_at": "zone-boundary point k = (0, 1, 0)", "distance_to_the_next_conduction_band_eV": 0.35, "hole_mass_mₑ": 0.86, "hole_masses_by_direction_mₑ": {"along a": 0.54, "along c": 1.1, "along b": 1.3}, "hole_density_of_states_mass_mₑ": 0.92, "effective_density_of_valence_states_at_300_K_per_cm3": 2.2e+19, "valence_top_at": "Γ", "distance_to_the_next_valence_band_eV": 0.01}, "ground_state": {"method": "r²SCAN+rVV10", "program": "our DFT code", "energy_above_hull_meV_per_atom": 0, "magnetic_order_without_4f_moments": "none"}, "notes_on_the_results": {"notes": ["The remaining notes are on the crystal's structure and ground state.", "Learned potentials relaxed some other structures of this formula and put them higher, and DFT didn't calculate them, so one may still be lower."]}, "run_times": {"this_property": ["Our DFT code, r²SCAN+rVV10 single point with band energies, 6 runs (12 atoms, 48 k-points): from 11 s (bands at 42 k-points) to 36 s (bands at 148 k-points) on 16 vCPUs (Intel Xeon), summing to 2.0 min.", "BoltzTraP2, band interpolation and Boltzmann transport (12 atoms, 6 bands, 457 irreducible k-points): 8 s on 4 vCPUs (AMD EPYC).", "Together these used 32 vCPU-minutes."]}}